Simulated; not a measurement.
{"formula": "Y5ZrP6", "space_group": "C2/m", "property": "electric field gradients and quadrupole couplings", "method": {"name": "r²SCAN", "program": "dft", "known_error": "In our tests on 74 crystals, 83 quadrupole couplings of various elements lay typically 10% from the measured ones, and within 25% four times in five, though small ones can be far off."}, "notes": ["The gradients are for atoms at rest. Vzz is the tensor's principal value of largest size. A coupling is the size of eQVzz/h, for the isotope's tabulated quadrupole moment Q (Stone, IAEA, INDC(NDS)-0833, 2021). A site's number counts its element's sites in the structure's order."], "caution": "Some of these results are doubtful; see the notes after them.", "values": {"sites": {"Y1": {"Vzz_1e21_V_per_m2": 3.22, "asymmetry": 0.26}, "Y2": {"Vzz_1e21_V_per_m2": -1.52, "asymmetry": 0.03}, "Y3": {"Vzz_1e21_V_per_m2": -0.35, "asymmetry": 0.19}, "Zr": {"Vzz_1e21_V_per_m2": 0.18, "asymmetry": 0.03, "Vzz_axis": "along c", "isotope": "91Zr", "quadrupole_coupling_size_MHz": 0.759, "highest_NQR_line_MHz": 0.228}, "P1": {"Vzz_1e21_V_per_m2": 1.07, "asymmetry": 0.37}, "P2": {"Vzz_1e21_V_per_m2": 0.97, "asymmetry": 0.23}}}, "structure": {"cell": {"a": 6.866, "b": 11.884, "c": 6.865, "beta": 109.51}, "sites": [["Y", "2a", 0, 0, 0], ["Y", "4g", 0, 0.3315, 0], ["Y", "4h", 0, 0.1661, 0.5], ["Zr", "2d", 0, 0.5, 0.5], ["P", "4i", 0.2585, 0, 0.7445], ["P", "8j", 0.2428, 0.3382, 0.7435]], "relaxed_in": "r²SCAN", "starting_structure": "a calculated one from the Alexandria database"}, "ground_state": {"method": "r²SCAN", "program": "dft", "energy_above_hull_meV_per_atom": 4, "magnetic_order": "none"}, "notes_on_the_results": {"notes": ["At Zr, a coarser mesh of k-points changes the gradient by 20%.", "At Y1, Y2, Y3, P1 and P2, a coarser mesh of k-points may change the gradient by up to a quarter, or by 0.04 × 10²¹ V/m² where it is small."]}, "run_times": {"this_property": ["r²SCAN single point with electric field gradients, 2 runs (12 atoms): 10 s (7×7×7 k-mesh) and 16 s (720 k-points) on 16 vCPUs (AMD EPYC)."]}}